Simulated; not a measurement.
{"formula": "CsKThF6", "space_group": "P-31c", "property": "Bader charges", "method": {"name": "r²SCAN, with Bader's analysis of the density", "program": "our DFT code", "known_error": "In our tests on over 100 crystals, our DFT code's and VASP's mean charges of an element differed by 0.01 e in the median, and by about 0.3 e at most, in perchlorates, where our DFT code's match a calculation with all the electrons."}, "notes": ["A Bader charge is not an oxidation state: in a salt it's usually smaller, and in an alloy it also counts how the atoms share the space.", "Our own script averages the atoms' charges, and gives any maximum of the density on a bond between two like atoms of a non-metal or metalloid to those atoms.", "The values leave out spin–orbit coupling.", "The remaining notes are on the crystal's structure and ground state.", "The gap of a halide in r²SCAN is typically 25 to 35% too narrow, by our tests.", "With spin–orbit coupling a gap in r²SCAN is usually too narrow, so it needn't be nearer the real one than the gap without."], "values": {"mean_charges_e": {"Cs": 0.94, "K": 0.91, "Th": 2.96, "F": -0.8}, "mean_basin_volumes_Å3": {"Cs": 38.4, "K": 20.2, "Th": 18.9, "F": 19.4}}, "structure": {"cell": {"a": 6.766, "c": 11.459}, "sites": [["Cs", "2b", 0, 0, 0], ["K", "2c", "1/3", "2/3", 0.25], ["Th", "2d", "2/3", "1/3", 0.25], ["F", "12i", 0.0455, 0.3955, 0.646]], "relaxed_in": "r²SCAN", "starting_structure": "a calculated one from the Alexandria database"}, "ground_state": {"method": "r²SCAN", "program": "our DFT code", "energy_above_hull_meV_per_atom": 123, "magnetic_order": "none"}, "notes_on_the_results": {"notes": ["The basins leave out 15% of the cell, where the density is under 0.001 electrons per bohr³."]}, "run_times": {"this_property": ["Our DFT code, r²SCAN single point with Bader charges (18 atoms, 144 k-points): 29 s on 4 vCPUs (Intel Xeon)."]}}